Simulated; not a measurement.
{"formula": "AgCuO2", "space_group": "P2/m", "property": "plasma frequency and Fermi velocity", "method": {"name": "r²SCAN+U (U = 3 eV on Cu)", "program": "The DFT code and BoltzTraP2 26.3.1", "known_error": "In our tests on 28 metals, its plasma frequencies missed the measured ones by 13% in the median and were mostly too high, most of all in the magnets Fe and FeSn, at 1.7 and 2.6 times the measured."}, "notes": ["BoltzTraP2 interpolated the bands from 302 irreducible k-points. The sums over the Fermi surface are at 300 K, without spin–orbit coupling. The plasma frequency is Drude's, unscreened. All electrons are taken to have one mean free path λ, which isn't calculated. Correlations that make electrons heavier are left out.", "These figures depend on the U, and this method can leave a real Mott insulator metallic.", "These are the figures of the magnetic order that is given, and can change much with that order.", "The remaining notes are on the crystal's structure and ground state.", "r²SCAN+U can choose the wrong magnetic order, or give one to a crystal that really has none."], "caution": "The crystal's structure or ground state is in some doubt; see the notes after the results.", "structure": {"cell": {"a": 4.236, "b": 5.333, "c": 4.513, "beta": 97.25}, "sites": [["Ag", "2m", 0.2478, 0, 0.7509], ["Cu", "2n", 0.2513, 0.5, 0.2528], ["O", "2i", 0, 0.2633, 0], ["O", "2l", 0.5, 0.2592, 0.5]], "relaxed_in": "r²SCAN+U (U = 3 eV on Cu)", "starting_structure": "a calculated one from the Alexandria database"}, "values": {"plasma_frequency_eV": 2.62, "rms_fermi_velocity_1e5_m_per_s": 3.11, "resistivity_times_mean_free_path_1e-16_ohm_m2": 23.9, "lowest_plasma_frequency_eV": 1.1, "highest_plasma_frequency_eV": 3.66, "resistivity_times_mean_free_path_along_best_axis_1e-16_ohm_m2": 12.2, "resistivity_times_mean_free_path_along_worst_axis_1e-16_ohm_m2": 107}, "ground_state": {"method": "r²SCAN+U", "program": "dft", "energy_above_hull_meV_per_atom": 18, "magnetic_order": "antiferromagnetic", "kind_of_order_is_decided_in_this_method": false}, "notes_on_the_results": {"notes": ["The plasma frequency is 3.66 eV along b, 2.45 at 3° from [10−1] and 1.10 along [101], with a root mean square of 2.62. On their own k-mesh, these sums have 0.34 states per eV and atom at the Fermi level.", "The resistivity times λ is 12.2 × 10⁻¹⁶ Ω m² along b, 28.8 along [10−1] and 107 at 3° from [101], with a harmonic mean of 23.9.", "The remaining notes are on the crystal's structure and ground state.", "The crystal's relaxation began in space group Pmmm with 4 atoms in the primitive cell, and didn't keep that symmetry.", "The magnetic order is undecided, since the lowest states are too close to rank with confidence.", "The crystal comes out as a metal with its U, which suits insulators: a U favours moments, and an order of charges or orbitals that would open a gap can be missed."]}, "run_times": {"this_property": ["r²SCAN+U single point with band energies, 3 runs (16 atoms, 1,152 k-points, spin-polarised): from 67 s (bands at 302 k-points) to 98 s (bands at 320 k-points) on 16 vCPUs (AMD EPYC), summing to 4.0 min.", "BoltzTraP2, band interpolation and Boltzmann transport, 2 runs (16 atoms, 8 bands): 4 s (112 irreducible k-points) and 4 s (302 irreducible k-points) on 4 vCPUs (AMD EPYC).", "Together these used 64 vCPU-minutes."]}}